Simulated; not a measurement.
{"formula": "PbEuTeO6", "space_group": "P312", "property": "band gap", "method": {"name": "HSE06, without phonons or spin–orbit coupling", "program": "dft", "known_error": "In our tests HSE06 left no gap in two magnets that are measured to have one of about 1 eV or more."}, "notes": ["The calculation keeps the crystal's symmetry, so it could miss a gap that needs orbitals or charges to order, or atoms to pair.", "The remaining notes are on the crystal's structure and ground state.", "r²SCAN puts Eu's filled 4f levels too high, which narrows the gap of a compound of divalent Eu or closes it, and its volume can be 5% too small.", "Without a U, r²SCAN can turn an insulating oxide or halide with moments into a metal.", "r²SCAN can choose the wrong magnetic order in a metal."], "caution": "The crystal's structure or ground state is in some doubt; see the notes after the results.", "structure": {"cell": {"a": 5.523, "c": 5.064}, "sites": [["Pb", "1a", 0, 0, 0], ["Eu", "1d", "1/3", "2/3", 0.5], ["Te", "1e", "2/3", "1/3", 0], ["O", "6l", 0.3706, 0.0493, 0.7814]], "relaxed_in": "r²SCAN", "starting_structure": "a calculated one from the Alexandria database"}, "values": {"band_gap_eV": 0.0}, "ground_state": {"method": "r²SCAN", "program": "dft", "energy_above_hull_meV_per_atom": 95, "band_gap_eV": 0.0, "band_gap_with_spin_orbit_eV": 0.0, "magnetic_order": "antiferromagnetic", "kind_of_order_is_decided_in_this_method": false}, "notes_on_the_results": {"notes": ["The remaining notes are on the crystal's structure and ground state.", "The magnetic order is undecided, since the lowest states are too close to rank with confidence."]}, "run_times": {"this_property": ["HSE06 single point with band energies (18 atoms, 75 k-points, bands at 5 k-points, spin-polarised): 43 min on 16 vCPUs (Intel Xeon).", "HSE06 single point with band energies (18 atoms, 75 k-points, bands at 5 k-points, spin-polarised): 17 min on 32 vCPUs (Intel Xeon).", "PBEsol+U single point (18 atoms, 12 k-points, spin-polarised): 20 s on 4 vCPUs (Intel Xeon).", "PBEsol+U search for the lowest filling of the orbitals (18 atoms, 12 k-points, spin-polarised, light settings): 1.8 min on 4 vCPUs (Intel Xeon).", "PBEsol+U single point (18 atoms, 12 k-points, spin-polarised): 9 s on 4 vCPUs (Intel Xeon).", "Together these used 21 vCPU-hours."]}}